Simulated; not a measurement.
{"formula": "YCuO3", "space_group": "Pnma", "property": "effective masses", "method": {"name": "r²SCAN without spin–orbit coupling or phonons, as the bare bands' conductivity masses, averaged over each edge's carriers at 300 K", "program": "The DFT code and BoltzTraP2 26.3.1"}, "notes": ["A carrier's mass is the harmonic mean over directions.", "The distance to the next band is the least at one k-point, among the states within 0.1 eV of the edge.", "Coordinates of k are in the reciprocal axes of the conventional cell."], "caution": "Some of these results are doubtful; see the notes after them.", "values": {"electron_mass_mₑ": 1.5, "electron_masses_by_direction_mₑ": {"along b": 0.87, "along c": 2.0, "along a": 2.8}, "electron_density_of_states_mass_mₑ": 2.6, "effective_density_of_conduction_states_at_300_K_per_cm3": 1e+20, "conduction_bottom_at": "near k = (0, 0, 0.33)", "distance_to_the_next_conduction_band_eV": 0.14, "hole_mass_mₑ": 3.2, "hole_masses_by_direction_mₑ": {"along b": 2.7, "along c": 2.9, "along a": 4.5}, "hole_density_of_states_mass_mₑ": 5.5, "effective_density_of_valence_states_at_300_K_per_cm3": 3.3e+20, "valence_top_at": "zone-boundary point k = (0.5, 0, 0.5)", "distance_to_the_next_valence_band_eV": 0.0}, "structure": {"cell": {"a": 6.22, "b": 6.959, "c": 5.199}, "sites": [["Y", "4c", 0.1039, 0.25, 0.4757], ["Cu", "4a", 0, 0, 0], ["O", "4c", 0.4555, 0.25, 0.6192], ["O", "8d", 0.155, 0.5495, 0.7074]], "relaxed_in": "r²SCAN", "starting_structure": "a calculated one from the Materials Project"}, "ground_state": {"method": "r²SCAN", "program": "dft", "energy_above_hull_meV_per_atom": 31, "magnetic_order": "none"}, "notes_on_the_results": {"notes": ["Two bands meet at the valence top.", "HSE06 puts the valence top at Γ, so the holes' masses may differ from these.", "The gap of these bands, 0.47 eV, is well under HSE06's with spin–orbit coupling, 1.65, but HSE06 can overstate the gaps of such compounds, so either may be the nearer.", "The remaining notes are on the crystal's structure and ground state.", "Another structure of this formula, one from Alexandria in space group Pbcm, lies 23 meV per atom below the crystal.", "In r²SCAN, a gap as narrow as this crystal's is often half the real one, or less."], "on_the_method": {"known_error": "We have no test on bands as narrow as its holes', whose masses depend strongly on the functional, and whose real carriers often hop as small polarons."}}, "run_times": {"this_property": ["r²SCAN single point with band energies, 6 runs (20 atoms, 120 k-points): from 8 s (bands at 58 k-points) to 21 s (bands at 54 k-points) on 16 vCPUs, summing to 93 s.", "r²SCAN single point with band energies (20 atoms, 120 k-points, bands at 2 k-points): 13 s on 4 vCPUs (AMD EPYC).", "BoltzTraP2, band interpolation and Boltzmann transport (20 atoms, 10 bands, 600 irreducible k-points): 31 s on 4 vCPUs (AMD EPYC).", "Together these used 28 vCPU-minutes."]}}